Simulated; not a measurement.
{"formula": "PdAg2S", "space_group": "Cmcm", "property": "electron–phonon coupling and superconductivity", "method": {"name": "An attempt at harmonic phonons and their coupling to the electrons by linear response in r²SCAN, without spin–orbit coupling", "program": "dft", "known_error": "In our tests, several metals that have been made had an imaginary phonon in PBEsol, and of the 48 that didn't, three had one in r²SCAN."}, "notes": ["The remaining notes are on the crystal's structure and ground state.", "r²SCAN puts Cu's and Ag's filled d levels too high, so such a compound's gap is typically 0.6 to 1.1 eV too narrow, and can close."], "structure": {"cell": {"a": 8.034, "b": 5.817, "c": 5.949}, "sites": [["Pd", "4a", 0, 0, 0], ["Ag", "8g", 0.1917, 0.3285, 0.25], ["S", "4c", 0, 0.6951, 0.25]], "relaxed_in": "r²SCAN", "starting_structure": "a calculated one from the Open Quantum Materials Database"}, "values": {"electron_phonon_coupling_lambda": null, "superconducting_temperature_K": null}, "ground_state": {"method": "r²SCAN", "program": "dft", "energy_above_hull_meV_per_atom": 38, "magnetic_order": "none"}, "notes_on_the_results": {"notes": ["No value is given. In r²SCAN it has an imaginary harmonic phonon, of 0.6i meV at q = (1, 0, 0) in the reciprocal axes of the cell that is given, which is small enough to be an error of the meshes or the functional. In that phonon, S has 52% of the atoms' mean square displacement, Pd 31% and Ag 17%. That displacement is 98% along c. Of the mean square motion between S and its nearest neighbours (Pd), nearly all is across the bonds. There were 2 runs, in which the phonons' mesh, the k-points and the Fermi surface's mesh stood for supercells of the following widths. At 12, 35 and 93 Å, a calculated phonon was imaginary, at 0.6i meV. At 12, 46 and 93 Å, the same happened."]}, "run_times": {"this_property": ["r²SCAN single point, 2 runs (8 atoms): 6 s (60 k-points) and 19 s (600 k-points) on 4 vCPUs (AMD EPYC).", "r²SCAN relaxation (8 atoms, 300 k-points, 2 steps): 4 s on 16 vCPUs (AMD EPYC).", "r²SCAN DFPT electron–phonon coupling with its ground state, Boltzmann resistivity and Eliashberg equations, completed despite an imaginary phonon, 2 runs (8 atoms, 8-point q-mesh, 4,096-point fine k- and q-mesh): 34 min (512 k-points) and 35 min (216 k-points) on 60 vCPUs (Intel Xeon).", "Together these used 69 vCPU-hours."]}}